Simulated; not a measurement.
{"formula": "ScHfCo4", "space_group": "F-43m", "property": "magnetic ground state among collinear orders", "method": {"name": "r²SCAN", "program": "dft", "known_error": "On metals of V to Ni other than oxides and halides in our tests, it told rightly whether a magnet has a net moment or is an antiferromagnet in 82 of 96, made strong magnets' net moments 14% too large on average, and gave moments to 13 of 22 that have no magnetic order. Its competing phases and elements may have used any of our builds. Put on one zero, their energies agreed within 0.13 meV per atom in nine of ten, but about one magnetic run in fifty ended in another state."}, "notes": ["The moments are spins alone, and a site's is that within a sphere whose radius is about 0.4 of its atom's shortest bond.", "The values with spin–orbit coupling rest on a further run, with no atom moved and the spins started along c. All the others leave it out.", "Moments that are too large can reverse the polarisation's sign, as they do in iron.", "r²SCAN puts the magnetic metals Cr, Fe and Co too low in energy beside many of their compounds, so one that has been made can seem unstable, most of all where that element is among its competing phases.", "In our tests r²SCAN made most magnetic metals' net moments too large, a few by over half. A weak moment can be several times too large, and even a large one may not be real."], "caution": "Some of these results are doubtful; see the notes after them.", "structure": {"cell": {"a": 6.882}, "sites": [["Sc", "4a", 0, 0, 0], ["Hf", "4c", 0.25, 0.25, 0.25], ["Co", "16e", 0.6249, 0.6249, 0.6249]], "relaxed_in": "r²SCAN", "starting_structure": "a calculated one from the Alexandria database"}, "values": {"magnetic_order": "ferromagnetic", "kind_of_order_is_decided_in_this_method": true, "net_moment_μB_per_formula_unit": 4.11, "magnetisation_T": 0.59, "site_moments_μB": {"Sc": -0.33, "Hf": -0.34, "Co": 1.41}, "spin_polarisation_at_fermi_level_percent": -34, "with_spin_orbit": {"sizes_of_spin_moments_μB": {"Sc": 0.33, "Hf": 0.35, "Co": 1.4}, "net_spin_moment_μB_per_formula_unit": 4.04}, "without_it_on_the_same_k_points": {"sizes_of_spin_moments_μB": {"Sc": 0.33, "Hf": 0.35, "Co": 1.4}, "net_spin_moment_μB_per_formula_unit": 4.04}, "list_of_orders": [{"order": "parallel spins", "energy_meV_per_magnetic_atom": 0}, {"order": "spins opposed in 1/4 of the Co–Co pairs at 2.43 Å and half at 4.21 Å", "energy_meV_per_magnetic_atom": 70}, {"order": "spins opposed in 1/3 of the Co–Co pairs at 2.43 Å and 2/3 at 4.21 Å", "energy_meV_per_magnetic_atom": 99}, {"order": "spins opposed in 2/3 of the Co–Co pairs at 2.43 Å and 2/3 at 4.21 Å (1.0 μB on Co)", "energy_meV_per_magnetic_atom": 140}]}, "ground_state": {"method": "r²SCAN", "program": "dft", "energy_above_hull_meV_per_atom": 18}, "notes_on_the_results": {"notes": ["By their coarse meshes of k-points, the list's energies can be several meV off.", "The polarisation is averaged over about 0.1 eV, and is negative since it favours the minority spin.", "The opposed moments on Sc and Hf are too small to count in the order's name, and over 0.5 μB they would make it ferrimagnetic.", "This is the lowest state found from nine collinear starts. The list's distances and energies, per Co, are from rougher runs with fewer k-points, on the structure relaxed from parallel spins. With the two compared states relaxed and with the full k-points, the best other state lies 55 meV per Co higher. The list leaves out further states, from +104 up."]}}